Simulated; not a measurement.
{"formula": "C15H11ClN2O3", "space_group": "P-1", "property": "relaxed structure and formation energy", "method": {"name": "r²SCAN+rVV10", "program": "dft", "known_error": "On molecular and organic crystals with hydrogen in our tests, none with a Hubbard U, it put 14 formation energies 0.1 eV per atom below their measured enthalpies, and made volumes 5% too small, on average. Its competing phases and elements may have used any of our builds. Put on one zero, their energies agreed within 0.13 meV per atom in nine of ten, but about one magnetic run in fifty ended in another state."}, "notes": ["The hull is built from a list of measured and predicted phases of these elements, in the same method. Most of those were relaxed by a learned potential and then loosely by DFT, which in a few left the potential's cell as it was.", "The formation energy leaves out zero-point energy, which matters with so much hydrogen.", "The cohesive energy is relative to free atoms, and not to free molecules.", "An organic compound can lie far above the hull and still keep, since its bonds change only over high barriers.", "The groups are judged by their atoms' distances, and leave out bonds to metals.", "A label such as C1 counts that element's sites, in the structure's order.", "The formation energy is relative to graphite, H₂ molecules, O₂ molecules, N₂ molecules and Cl₂ molecules.", "Our list of phases has no other structure of this formula, so none was compared.", "In a crystal of molecules, the gap in r²SCAN+rVV10 was typically 35 to 45% narrower than by G₀W₀ in our tests."], "values": {"formation_energy_eV_per_atom": -0.091, "energy_above_hull_meV_per_atom": 369, "cohesive_energy_eV_per_atom": 5.12, "band_gap_eV": 3.45, "gap_is_direct": true, "least_direct_gap_eV": 3.45, "density_g_per_cm3": 1.5, "volume_Å3_per_atom": 10.46, "magnetic_order": "none", "covalent_groups_of_non_metals_per_formula_unit": {"C15H11ClN2O3": 1}, "dimensions_of_bonding": 0, "is_polar": false, "nearest_neighbours_Å": {"C–H": 1.08, "C–N": 1.15, "C–O": 1.21, "C–C": 1.34, "C–Cl": 1.73}, "neighbours": {"C1, C2, C12 and C14": "1 H at 1.08 to 1.09 Å and 2 C at 1.39 to 1.40 Å (C–C–C 119 to 121°)", "C3, C6 and C7": "3 C at 1.34 to 1.53 Å", "C4": "1 H at 1.09 Å, 1 O at 1.46 Å and 2 C at 1.50 Å", "C5": "2 O at 1.21 and 1.33 Å (125° apart) and 1 C at 1.48 Å", "C8": "2 C at 1.39 Å (121° apart) and 1 Cl at 1.73 Å", "C9": "3 H (1 at 1.08, 1 at 1.09 and 1 at 1.10 Å) and 1 C at 1.47 Å", "C10": "3 H at 1.09 Å and 1 O at 1.44 Å", "C11 and C15": "1 N at 1.15 Å and 1 C at 1.48 to 1.49 Å (N–C–C 176°)", "C13": "1 O at 1.40 Å and 3 C (1 at 1.48, 1 at 1.49 and 1 at 1.53 Å)", "H1, H2, H3, H4, H5, H6, H7, H8, H9, H10 and H11": "1 C at 1.08 to 1.10 Å", "O1 and O2": "2 C at 1.33 to 1.46 Å (110 to 116° apart)", "O3": "1 C at 1.21 Å", "N1 and N2": "1 C at 1.15 Å", "Cl": "1 C at 1.73 Å"}, "lowest_mixture_of_other_formulas": [{"formula": "C", "share_of_atoms": 0.453}, {"formula": "(NH4)2CO3·H2O", "space_group": "Pnma", "share_of_atoms": 0.266, "formation_energy_eV_per_atom": -0.855, "structure_is_from": "OQMD"}, {"formula": "NH4Cl", "space_group": "P-43m", "share_of_atoms": 0.188, "formation_energy_eV_per_atom": -0.706, "structure_is_from": "the Materials Project"}, {"formula": "H2O", "space_group": "R-3", "share_of_atoms": 0.094, "formation_energy_eV_per_atom": -1.067, "structure_is_from": "the Materials Project"}], "energy_above_that_mixture_meV_per_atom": 369}, "structure": {"cell": {"a": 6.479, "b": 9.936, "c": 11.227, "alpha": 108.34, "beta": 100.65, "gamma": 93.14}, "sites": [["C", "2i", -0.0062, 0.0251, 0.2565], ["C", "2i", 0.0375, 0.1049, 0.1805], ["C", "2i", 0.0556, 0.692, 0.3017], ["C", "2i", 0.0798, 0.8499, 0.3705], ["C", "2i", 0.1221, 0.3747, 0.8089], ["C", "2i", 0.1365, 0.9376, 0.2912], ["C", "2i", 0.196, 0.6267, 0.3595], ["C", "2i", 0.2283, 0.0973, 0.1411], ["C", "2i", 0.2401, 0.4771, 0.3311], ["C", "2i", 0.2635, 0.5802, 0.986], ["C", "2i", 0.2836, 0.7026, 0.5948], ["C", "2i", 0.3273, 0.9308, 0.25], ["C", "2i", 0.3209, 0.741, 0.4822], ["C", "2i", 0.3747, 1.0113, 0.1753], ["C", "2i", 0.4497, 0.2549, 0.5147], ["H", "2i", 0.0747, 0.8277, 0.847], ["H", "2i", 0.0628, 0.1178, 0.595], ["H", "2i", 0.1533, 0.9693, 0.7103], ["H", "2i", 0.1289, 0.4071, 0.2472], ["H", "2i", 0.2101, 0.6818, 0.032], ["H", "2i", 0.2305, 0.4413, 0.4127], ["H", "2i", 0.3012, 0.5228, 0.0538], ["H", "2i", 0.4003, 0.5966, 0.9468], ["H", "2i", 0.4005, 0.4677, 0.3138], ["H", "2i", 0.4409, 0.8626, 0.2754], ["H", "2i", 0.5213, 1.0057, 0.1418], ["O", "2i", 0.0884, 0.5017, 0.8834], ["O", "2i", 0.2503, 0.8721, 0.4823], ["O", "2i", 0.2817, 0.3187, 0.8268], ["N", "2i", 0.2545, 0.6639, 0.6776], ["N", "2i", 0.2734, 0.2605, 0.5175], ["Cl", "2i", 0.284, 0.1959, 0.0454]], "relaxed_in": "r²SCAN+rVV10", "before_relaxation": {"source": "a measured one from the Crystallography Open Database", "space_group": "P-1", "cell": {"a": 6.545, "b": 10.072, "c": 11.676, "alpha": 107.83, "beta": 101.23, "gamma": 92.8}, "sites": [["C", "2i", 0, 0.0232, 0.2565], ["C", "2i", 0.0438, 0.1021, 0.1834], ["C", "2i", 0.0586, 0.691, 0.3016], ["C", "2i", 0.0801, 0.8465, 0.3643], ["C", "2i", 0.1174, 0.3765, 0.8064], ["C", "2i", 0.1362, 0.9321, 0.287], ["C", "2i", 0.1975, 0.6283, 0.3596], ["C", "2i", 0.2264, 0.0894, 0.142], ["C", "2i", 0.2409, 0.4796, 0.3357], ["C", "2i", 0.2547, 0.5825, 0.9729], ["C", "2i", 0.2887, 0.7089, 0.5871], ["C", "2i", 0.3192, 0.9206, 0.2425], ["C", "2i", 0.3229, 0.7415, 0.4755], ["C", "2i", 0.3652, 0.9997, 0.1707], ["C", "2i", 0.4493, 0.2534, 0.521], ["H", "2i", 0.051, 0.8363, 0.8376], ["H", "2i", 0.0521, 0.126, 0.6089], ["H", "2i", 0.1257, 0.9681, 0.714], ["H", "2i", 0.1456, 0.4202, 0.2595], ["H", "2i", 0.2161, 0.6757, 0.0124], ["H", "2i", 0.2195, 0.4487, 0.4048], ["H", "2i", 0.2829, 0.5327, 0.0335], ["H", "2i", 0.3807, 0.5926, 0.9413], ["H", "2i", 0.3863, 0.4722, 0.3271], ["H", "2i", 0.4134, 0.8577, 0.2617], ["H", "2i", 0.4912, 0.9923, 0.1414], ["O", "2i", 0.0837, 0.5033, 0.8718], ["O", "2i", 0.2509, 0.8699, 0.4726], ["O", "2i", 0.2711, 0.3205, 0.8295], ["N", "2i", 0.2635, 0.6778, 0.6698], ["N", "2i", 0.2759, 0.2573, 0.5215], ["Cl", "2i", 0.2819, 0.1872, 0.0499]]}}, "measured": ["Measured at 200 K: a = 6.545 Å, b = 10.072 Å, c = 11.676 Å, α = 107.83°, β = 101.23° and γ = 92.80° (Bentabed-Ababsa et al., Organic & biomolecular chemistry, 2012; COD 7152709). The relaxed volume is 6.2% smaller. In the measured cell, the relaxed fractional coordinates put every atom but H within 0.21 Å of its measured place, and every H within 0.30 Å. A measured place of H is often rough, above all where it was found with X-rays, which hardly see H and put it too near the atom that it is bonded to."], "notes_on_the_results": {"notes": ["DFT reaches this structure both by itself and after a learned potential has taken the relaxation's first steps. No distortion of lower symmetry was looked for, except any that an order of spins or orbitals brings, so the crystal may be unstable against one.", "Its volume ends 6% smaller than in the measured structure from which it began. The calculation leaves out thermal and zero-point expansion.", "The strongest bonds, judged by their lengths, form separate C₁₅H₁₁O₃N₂Cl groups, and the shortest contact between those is H–H at 2.32 Å. Between atoms other than H it is O–O at 3.05 Å.", "No moments survive from a start with parallel spins.", "The band gap is direct, at the zone-boundary point k = (0.5, 0, −0.5). The valence bands are as high at the zone-boundary point k = (0.5, 0, 0), to within 0.01 eV. Here k is in the reciprocal axes of the conventional cell."]}, "run_times": {"relaxation_and_ground_state": ["The learned potential PET-MAD, first guess at the structure, which DFT may not use (64 atoms): 48 s on 4 vCPUs (AMD EPYC).", "r²SCAN+rVV10 single point, 2 runs (64 atoms, 16 k-points, spin-polarised): 16 to 20 s each on 16 vCPUs (AMD EPYC).", "r²SCAN+rVV10 relaxation, 5 runs (64 atoms): from 13 s (16 k-points, 2 steps) to 51 s (16 k-points, 15 steps) on 16 vCPUs, summing to 2.5 min.", "r²SCAN+rVV10 single point with band energies, 2 runs (64 atoms, 16 k-points): 14 s (bands at 38 k-points) and 29 s (bands at 82 k-points) on 16 vCPUs (AMD EPYC).", "Together these used 64 vCPU-minutes."]}}